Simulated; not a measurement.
{"formula": "Cd3SeS2", "space_group": "Fdd2", "property": "point defect", "of": {"defect": "F on S's site", "site": ["S", "8a", 0, 0, 0.6293]}, "method": {"name": "HSE06 supercell at one k-point, with the atoms held where r²SCAN+rVV10 left them after a search in PBEsol, and corrected for its size", "program": "VASP 6.6.1, with our DFT code for the band gap and the permittivities, and pydefect 0.10.1 for the correction"}, "notes": ["Only the nearest neighbours are listed, so longer bonds may be left out.", "A shallow level's depth isn't the hybrid's own, since the model takes its mass and permittivity from the study in r²SCAN.", "The remaining notes are on the crystal's structure and ground state.", "The gap in r²SCAN+rVV10 is typically 20 to 30% too narrow, by our tests."], "caution": "Some of these results are doubtful; see the notes after them.", "structure": {"cell": {"a": 8.391, "b": 25.18, "c": 11.857}, "sites": [["Cd", "16b", 0.0003, 0.2462, 0], ["Cd", "16b", 0.007, 0.0815, 0.5045], ["Cd", "16b", 0.0073, 0.4174, 0.5066], ["Se", "16b", 0.0007, 0.3317, 0.1283], ["S", "8a", 0, 0, 0.1292], ["S", "8a", 0, 0, 0.6293], ["S", "16b", 0.0004, 0.1656, 0.1284]], "relaxed_in": "r²SCAN+rVV10", "starting_structure": "a calculated one from the Alexandria database"}, "values": {"host_band_gap_eV": 1.89, "stable_charges": [1, 0], "transition_levels": [{"charges": "+1/0", "above_valence_band_eV": 1.87, "below_conduction_band_eV": 0.02, "kind": "shallow donor"}]}, "ground_state": {"method": "r²SCAN+rVV10", "program": "our DFT code", "energy_above_hull_meV_per_atom": 5, "magnetic_order": "none"}, "notes_on_the_results": {"notes": ["Charges from +1 to −1 were calculated, in a supercell of 72 atoms whose images lie 11.9 Å apart. There, at one mean-value k-point, away from Γ, VASP relaxed 15 defect structures with PBEsol, and then, with r²SCAN+rVV10, the best at each charge that the defect held. A relaxation stops, often at its first step in the second functional, once it is predicted to gain under 4 meV more in the first or 8 meV in the second, and that gain is counted. One that runs out of steps may have up to 50 meV left. The size correction (after Kumagai and Oba) uses a static permittivity of 9.3. Of three sites it is on the one that is lowest at a charge of +1, by 0.02 and 0.05 eV in PBEsol. Its other charges were started only there, and on another site its levels may differ.", "VASP then ran HSE06 on three of the defect's structures and on the perfect cell, with the atoms held. Those are the states that were stable in r²SCAN or might become so, and the hybrid hasn't tested any other charge. The valence-band top is the perfect cell's highest level, moved by r²SCAN's step from its k-point to the true top, and the gap of 1.9 eV is HSE06's by our DFT code.", "As the Fermi level rises through the gap, the defect's charge goes from +1 to 0. (+1/0) is shallow: no deeper state of its electron was found, and a hydrogen-like model with a calculated band mass of 0.14 free-electron masses binds it by roughly 0.023 eV. No negative state was found to be stable in the gap (though the crossing (+1/−1) lies only 0.18 eV inside the conduction band).", "Counting from the valence-band top, the study from r²SCAN+rVV10's energies, in the same gap, has (+1/−1) at 1.82 eV.", "At a charge of +1, it has 3 Cd at 2.34 to 2.36 Å, where S had 4 Cd at 2.53 Å (of which 1 Cd is now 3.36 Å away), and lies 0.4 Å off the site."], "on_the_method": {"known_error": "Twenty donors' levels were 0.13 eV from measured ones on average, but the eight deeper than 0.1 eV were 0.3 off and the worst 1.2."}}, "run_times": {"this_property": ["Our DFT code, r²SCAN single point (24 atoms, 25 k-points): 76 s on 4 vCPUs (AMD EPYC).", "Our DFT code, r²SCAN single point (24 atoms, 75 k-points): 25 s on 16 vCPUs (AMD EPYC).", "Our DFT code, r²SCAN single point with band energies (24 atoms, 25 k-points, bands at 33 k-points): 31 s on 16 vCPUs (AMD EPYC).", "Our DFT code, r²SCAN single point with band energies (24 atoms, 25 k-points, bands at 4 k-points): 43 s on 4 vCPUs (AMD EPYC).", "Our DFT code, HSE06 single point (24 atoms, 32 k-points): 5.1 min on 32 vCPUs (AMD EPYC).", "Our DFT code, r²SCAN single point with band energies (24 atoms, 32 k-points, bands at 4 k-points): 32 s on 4 vCPUs (AMD EPYC).", "Our DFT code, r²SCAN DFPT Γ-point phonons, permittivity and Born charges with their ground state (24 atoms, 48 k-points, 160-point k-mesh for the density and further k-points of its own for the field's response): 8.0 min on 16 vCPUs (AMD EPYC).", "pydefect, finite-size charge corrections, 15 runs: 2 to 3 s each on 4 vCPUs (AMD EPYC), summing to 33 s.", "Its runs, timed or not, include those on the perfect crystal, and the semilocal search for the defect's structures."]}}